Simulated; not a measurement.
{"formula": "Mn2PtGe", "space_group": "P4/mmm", "property": "orbital make-up of the electronic states", "method": {"name": "r²SCAN, with Löwdin's projections of the states", "program": "our DFT code", "known_error": "In our tests on 61 crystals, our DFT code and VASP agreed within 0.05 eV on a centre and 1 point on a share nine times in ten, but another choice of orbitals often changes a share by 10 to 60% of itself, and typically moves a centre by 0.1 eV, or by 0.3 for an early metal's d and 0.7 for a metal's p."}, "notes": ["Our DFT code projects the states on free atoms' orbitals, made orthogonal by Löwdin's method, and our own script averages over energy, so counts and shares are approximate.", "A shell's centre is the mean energy of the middle 80% of its filled states, over all its element's atoms, and its marks are the means around their 10% and 90% points. Its count includes its share of the bonds, so a formally empty shell has one too.", "Energies are from the Fermi level, and states are counted down to −12 eV, or −17 for Ge 4s and Ge 4p. A shell may have gaps between its marks, so its centre is a mean and needn't be a level. Weight in a distant band can pull a mark far out, and the centre too.", "Densities of states are of both spins, and are converged to about 5%, except beside narrow peaks and in dips. Those at the Fermi level are averaged over about 0.1 eV, so beside a steep edge they take in its tail.", "The rest of the states lies in shells that aren't named, such as most elements' outer s, or in no orbital, as between the atoms. Most metals' empty p shells aren't projected on, so their neighbours' counts and shares take in part of that weight.", "These states are calculated without spin–orbit coupling, which would split Pt 5d.", "The remaining notes are on the crystal's structure and ground state.", "r²SCAN can give a metal moments that are too large, or that the real one lacks, and can choose the wrong order.", "r²SCAN's large moments on Mn made several metals' volumes over 5% too large in our tests."], "caution": "The crystal's structure or ground state is in some doubt; see the notes after the results.", "structure": {"cell": {"a": 3.952, "c": 3.777}, "sites": [["Mn", "2e", 0, 0.5, 0.5], ["Pt", "1a", 0, 0, 0], ["Ge", "1c", 0.5, 0.5, 0]], "relaxed_in": "r²SCAN", "starting_structure": "a calculated one from the Alexandria database"}, "values": {"filled_shells": {"Mn 3d": {"electrons_per_atom": 5.6, "centre_eV": -3.29, "lower_mark_eV": -5.3, "upper_mark_eV": -1.4}, "Pt 5d": {"electrons_per_atom": 9.0, "centre_eV": -3.96, "lower_mark_eV": -5.8, "upper_mark_eV": -1.9}, "Ge 4s": {"electrons_per_atom": 1.6, "centre_eV": -9.24, "lower_mark_eV": -11.2, "upper_mark_eV": -2.3}, "Ge 4p": {"electrons_per_atom": 3.3, "centre_eV": -4.23, "lower_mark_eV": -6.9, "upper_mark_eV": -0.8}}, "states_at_the_fermi_level_per_eV_per_atom": 0.42, "mean_states_per_eV_per_atom_in_ranges_from_the_fermi_level": {"−1.5 to 0 eV": 0.45, "−0.3 to 0 eV": 0.39, "0 to 0.3 eV": 0.39, "0 to 1.5 eV": 0.61}, "shares_at_the_fermi_level_percent": {"Mn 3d": 46, "Ge 4p": 20, "Pt 5d": 16, "Ge 4s": 3, "the rest": 15}, "states_at_the_fermi_level_per_eV_per_atom_of_its_element": {"Mn 3d": 0.38, "Pt 5d": 0.28, "Ge 4s": 0.054, "Ge 4p": 0.33}}, "ground_state": {"method": "r²SCAN", "program": "our DFT code", "energy_above_hull_meV_per_atom": 10, "magnetic_order": "antiferromagnetic"}, "notes_on_the_results": {"notes": ["Within 1.5 eV of the Fermi level the density of states, per eV and atom and averaged over about 0.1 eV, is highest (1.19) at +1.05 eV. Within 1.5 eV of the Fermi level it is lowest (0.31) at +0.40 eV.", "The remaining notes are on the crystal's structure and ground state.", "In its magnetic order, a distortion shifts atoms by up to 0.02 Å, which is averaged out in the structure that is given."]}, "run_times": {"this_property": ["Our DFT code, r²SCAN single point with density of states (16 atoms, 250 k-points, 1,377-point k-mesh for the density of states, spin-polarised): 66 s on 16 vCPUs (Intel Xeon)."]}}